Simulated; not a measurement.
{"formula": "CmPt2", "space_group": "Fd-3m", "property": "surface energy and work function", "of": {"face": "(3 1 1)", "termination": "half a plane of Pt, with Cm at 0.87 Å beneath it as cut"}, "method": {"name": "r²SCAN on a slab", "program": "dft", "known_error": "In our r²SCAN tests on four faces of Fe and Ni, work functions were 0.25 to 1.0 eV too low, and Fe's mean surface energy matched measurement; other magnets' are untested."}, "notes": ["The slab was started in the crystal's magnetic order, and no other was tried at the face.", "The surface stress is rough: in our test on one face of a metal, it went from 0.8 to 1.9 N/m with the mesh and the thickness.", "The moments are sizes, for each element's outermost atoms, however deep those lie. Each is within a sphere whose radius is about 0.4 of its atom's shortest bond, so a change in that bond at the face changes the value by that alone.", "The cut leaves half of one plane on each side, and a face that ends in a whole plane can have very different values.", "The cut breaks 30.5 Cm–Pt (3.19 Å), 14.2 Pt–Pt (2.72 Å) and 6.1 Cm–Cm (3.34 Å) bonds per nm², for the two new faces together.", "The slab is bare and stoichiometric. A learned potential (PET-OMat, with Pu for Cm) chose its cut and starting positions, from which r²SCAN relaxed it. A reconstruction may have been missed, and no other thickness was tried.", "The values leave out spin–orbit coupling.", "The remaining notes are on the crystal's structure and ground state.", "Nearly all the compounds of Cm from which the hull is built are copies of like elements' compounds, so a missing competing phase is likelier than usual.", "r²SCAN can choose the wrong magnetic order in a metal."], "values": {"surface_energy_J_per_m2": 1.62, "work_function_eV": 3.82, "tensile_surface_stress_averaged_over_directions_N_per_m": 1.5, "outer_atoms_move_out_from_slab_middle_A": {"Pt": -0.42}, "moment_within_spheres_of_topmost_atoms_μB": {"Cm": 6.86}, "their_moment_within_spheres_in_the_crystal_μB": {"Cm": 6.87}}, "structure": {"origin_choice": 2, "cell": {"a": 7.706}, "sites": [["Cm", "8a", 0.125, 0.125, 0.125], ["Pt", "16d", 0.5, 0.5, 0.5]], "relaxed_in": "r²SCAN", "starting_structure": "a measured one from the Crystallography Open Database", "slab": {"atoms": 72, "thickness_A": 13.9, "surface_cell": {"a": 9.44, "b": 10.9, "gamma": 106.8}}}, "ground_state": {"method": "r²SCAN", "program": "dft", "energy_above_hull_meV_per_atom": 0, "magnetic_order": "antiferromagnetic"}, "notes_on_the_results": {"notes": ["Another cut of this face gives 1.64 J/m², as the mean of its two sides."]}, "run_times": {"this_property": ["The learned potential PET-OMat, first guess at the structure, which DFT may not use (12 atoms): 8 s on 4 vCPUs (AMD EPYC).", "The learned potential PET-OMat, screening and relaxations of candidate slabs, 3 runs (at most 96 atoms): from 51 s (1 face) to 1.8 min (7 faces) on 16 vCPUs, summing to 3.6 min.", "r²SCAN relaxation in a fixed cell, 5 runs (spin-polarised, cell with vacuum): from 4.9 min (24 atoms, 49 k-points, 5 steps) to 2.9 h (48 atoms, 28 k-points, 17 steps) on 16 vCPUs (AMD EPYC), summing to 5.4 h.", "r²SCAN relaxation in a fixed cell, 2 runs (72 atoms, 16 k-points, spin-polarised, cell with vacuum): 2.3 h (9 steps) and 4.9 h (12 steps) on 32 vCPUs (AMD EPYC).", "r²SCAN single point, 6 runs (spin-polarised): from 97 s (12 atoms, 800 k-points) to 43 min (36 atoms, 60 k-points, cell with vacuum) on 16 vCPUs (AMD EPYC), summing to 66 min.", "r²SCAN single point, 7 runs (spin-polarised): from 4.7 min (24 atoms, 425 k-points) to 2.4 h (72 atoms, 30 k-points, cell with vacuum) on 32 vCPUs, summing to 5.0 h.", "Together these used 495 vCPU-hours.", "These runs were for 7 cuts of its faces together."]}}